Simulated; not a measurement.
{"formula": "PtSe2", "space_group": "Pnma", "property": "electric field gradients and quadrupole couplings", "method": {"name": "r²SCAN", "program": "dft", "known_error": "In our tests on 74 crystals, 83 quadrupole couplings of various elements lay typically 10% from the measured ones, and within 25% four times in five, though small ones can be far off."}, "notes": ["The gradients are for atoms at rest. Vzz is the tensor's principal value of largest size. A site's number counts its element's sites in the structure's order.", "Spin–orbit coupling is left out, which can move the gradients at and beside Pt. In our tests it moved some heavy elements' by next to nothing, and Bi's in Bi₂Se₃ by over half."], "caution": "The crystal's structure or ground state is in some doubt; see the notes after the results.", "structure": {"cell": {"a": 11.393, "b": 3.733, "c": 6.101}, "sites": [["Pt", "4c", 0.1368, 0.25, 0.0775], ["Se", "4c", 0.2313, 0.25, 0.4553], ["Se", "4c", 0.4892, 0.25, 0.7285]], "relaxed_in": "r²SCAN", "starting_structure": "a calculated one from the Alexandria database"}, "values": {"sites": {"Pt": {"Vzz_1e21_V_per_m2": null}, "Se1": {"Vzz_1e21_V_per_m2": -25.0, "asymmetry": 0.47, "Vzz_axis": "at 74° to its shortest bond (to Pt)"}, "Se2": {"Vzz_1e21_V_per_m2": -9.08, "asymmetry": 0.39, "Vzz_axis": "at 55° to its shortest bond (to Pt)"}}}, "ground_state": {"method": "r²SCAN", "program": "dft", "energy_above_hull_meV_per_atom": 88, "magnetic_order": "none"}, "notes_on_the_results": {"notes": ["In 10²¹ V/m², Vzz comes out as +6.54 (asymmetry 0.39) at Pt. That isn't given as a value, since it's what is left of large parts that cancel, on which our codes have disagreed.", "By Löwdin's projections, Se1's p orbital along the axis of Vzz holds 1.62 electrons, and the two across it 1.37 each on average; Se2's p orbital along the axis of Vzz holds 1.48 electrons, and the two across it 1.38 each on average. These counts move charge from anions to cations, so they compare only between sites with like neighbours, and to about 0.03 electron. In our tests such counts followed large changes of a gradient, but not always those of about 10%.", "The remaining notes are on the crystal's structure and ground state.", "The crystal lies 88 meV per atom above another structure of this formula, a measured one (COD 1539198) in space group P-3m1.", "In r²SCAN, a gap as narrow as this crystal's is often half the real one, or less.", "Spin–orbit coupling takes the ground state's density of states at the Fermi level from 0.00 to 0.04 per eV per atom."]}, "run_times": {"this_property": ["r²SCAN single point with electric field gradients, 2 runs (12 atoms): 9 s (360 k-points) and 13 s (728 k-points) on 16 vCPUs (AMD EPYC).", "r²SCAN single point (12 atoms, 360 k-points): 11 s on 16 vCPUs (AMD EPYC).", "Together these used 8.8 vCPU-minutes."]}}